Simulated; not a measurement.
{"formula": "V4MoMn", "space_group": "P-3m1", "property": "altermagnetism and spin splitting", "method": {"name": "r²SCAN", "program": "dft", "known_error": "Its classing of a given order agreed with a second analysis for all 137 antiferromagnets in our tests, so it is as sure as the calculated order and structure."}, "notes": ["The remaining notes are on the crystal's structure and ground state.", "r²SCAN can give a metal moments that are too large, or that the real one lacks, and can choose the wrong order."], "structure": {"cell": {"a": 4.16, "c": 5.434}, "sites": [["V", "2d", "1/3", "2/3", 0.167], ["V", "2d", "1/3", "2/3", 0.6649], ["Mo", "1a", 0, 0, 0], ["Mn", "1b", 0, 0, 0.5]], "relaxed_in": "r²SCAN", "starting_structure": "a calculated one from the Alexandria database"}, "values": {"is_altermagnet": false, "largest_spin_moment_within_a_sphere_μB": 2.45}, "ground_state": {"method": "r²SCAN", "program": "dft", "energy_above_hull_meV_per_atom": 30, "magnetic_order": "antiferromagnetic"}, "notes_on_the_results": {"notes": ["In the calculated order, spins are opposed in all of the Mn–V2 pairs at 2.56 Å and in none of the V2–V2 pairs at 3.00 Å. An element's sites are numbered as they come in the structure. The real crystal's pattern can be another.", "It isn't an altermagnet, since a translation takes one spin's atoms to the other's, which makes the two spins' bands the same at every k-point. None of the orders that were searched is one."]}}